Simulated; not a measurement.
{"film": "amorphous SiO₂ with one OH group to six Si", "gas": "H₂O", "bond": "Si–OH", "reaction": "Si–OH + H₂O → Si–OH + H₂O, an exchange, whose energy is zero unless the film ends in another form", "method": "Plane-wave PAW DFT in VASP 6.6.1, at Γ, in fixed periodic cells with one molecule and no spin. The learned potential PET-MAD, with D3(BJ), proposed paths from each bond's roomiest sides, chose the bonds that DFT repeats, and chose the optimiser's steps. r²SCAN+rVV10 converged every minimum and saddle on its own forces at 400 eV, and relaxed down both sides of each saddle. Vibrations, and the energies that an outcome or a doubt quotes, are also at those settings. The other energies are single points at those structures, at 600 eV and with harder PAW datasets for most non-metals, in r²SCAN+rVV10, r²SCAN, rev-vdW-DF2 and PBE0-D3(BJ), of which the last three may prefer other structures. The top and the products were also tried as a triplet and with opposed spins, in r²SCAN+rVV10.", "cells": "The film is modelled by 5 periodic cells, with no surface, which were chosen from 12 for a low energy and a wide gap. Each was built from chosen groups, with no dangling bond, by Wooten, Winer and Weaire's bond switching on our own rough springs, at a chosen 2.15 g/cm³, so its chemistry is assumed, and a deposited film has more defects. The learned potential PET-MAD-S 1.6 then relaxed each, with or without a brief anneal, and kept whichever of 60 or more local disturbances lowered it, and r²SCAN+rVV10 relaxed it to zero stress. This record uses 5 of them, with their atoms relaxed again in VASP.", "atoms_in_a_cell": {"Si": 36, "O": 75, "H": 6}, "check_against_measurements": "These reactions missed our check against the literature, which is thin, and covers only H₂O and H₂ at Si–O, Ge–O, Si–Si and Si–N. With zero-point energies, r²SCAN+rVV10's lowest energies of reaction were 0.5 to 1.6 eV under four measured enthalpies, in silica, a sodium silicate and amorphous silicon, with one sign right. That mean error of 1.1 eV, or 530% of their size, misses both our first mark of 35% and the looser 0.3 eV that replaced it. Looking afterwards, we found each measured value between our lowest and typical ones, so these quickly made cells' most strained bonds are probably weaker than those that such measurements see. Only two of three measured orders were right, as H₂ came out harder to free from silicon than from its nitride. Two barriers met their mark of 25% on average, which says little: H₂'s release from silicon was 36% too high, and SiO₂'s typical barrier for H₂O matched a value that a model only extrapolates from the growth of cracks.", "known_errors": "In 14 such reactions of small molecules, all four functionals put the top too low against CCSD(T), by 0.16 to 0.23 eV on average (12 to 18%). So their agreement doesn't bound the error, and a rate may be 10³ to 10⁴ times too high at 25 °C, though tunnelling would raise the true one. Their energies of reaction were 0.03 to 0.05 eV off (4 to 8%). At 26 bonds in films, none of them a sulphide or selenide, our second DFT code agreed in r²SCAN+rVV10 to about 0.01 eV (1 to 2%). So did a 2×2×2 mesh, but for In₂O₃ and silicon's Si–Si, where it was 0.05 to 0.08 eV higher (3 to 13%). The search can miss the molecule's lowest pose near a bond, which leaves a barrier too low. The rest is by the learned potential. In a cell twice as wide, tops moved by 0.05 eV on average (3%) and products by 0.08 eV (13%), mostly down. The choice of random bonds leaves a typical value unsure by about 0.2 eV (11% of a top, and 27% of an energy of reaction), and a lowest value depends on these cells' few most strained bonds. In eight cases of silicon's compounds with no metal, a search with twice the effort moved no lowest or median top or energy of reaction by over 0.07 eV (7% of their mean size).", "definitions": "The molecule H–Y splits across one of the film's bonds M–X, to give M–Y and X–H. Here M is Si, X is O, and Y is the molecule's O. Energies over the free gas include the strain of making room in a cell of fixed volume, which a surface would spare, and which can outweigh the bonds' own energies in a dense film or for a large molecule. The molecule reacts alone, inside the film. A second molecule, a surface, a charge or a radical can lower the barrier greatly. Other reactions, as where H goes to an atom that isn't bonded to M, weren't searched, and may be easier or end lower. These products too may lie lower once they have moved further apart. The top is the path's highest saddle, and the barrier counts from the lowest minimum found before it, which is usually the intact molecule near the bond or bound to M. Its way through the film to that minimum isn't included, and may be the slower step. The potential also proposed other forms of the molecule and of the products near the path's two ends, and the ways between those and the path weren't followed. The energy of reaction is that of the products' lowest form found, with the molecule that leaves taken to the gas. Where the film relaxed lower once the gas was taken away, energies count from that. Rates are for one bond, by harmonic transition-state theory, with no tunnelling or back reaction. Only the molecule, M, X and X's own H vibrate, none more softly than 60 cm⁻¹. A prefactor goes with the barrier as given, and so holds the zero-point term. The rate at 1 bar is the rate once there times the chance that a molecule is there, in equilibrium with an ideal gas, and free energies have each gas at 1 bar. The film needn't last at these temperatures.", "search": "The cells have 30 such bonds. The potential searched 30 at random. At the random ones it found a saddle at 30. Those counts aren't DFT's. At each bond with a barrier the potential then tried eight more poses of the intact molecule, and any in which the film had moved far or settled was passed over. DFT relaxed the lowest if it looked likely to add at least 0.08 eV and a tenth to the barrier, beyond any lasting change of the film at the path's start. ", "summary_eV": {"the lowest top over the free gas": {"r²SCAN+rVV10": 0.61, "r²SCAN": 0.81, "rev-vdW-DF2": 0.62, "PBE0-D3(BJ)": 0.75}, "the barrier at the bond with the lowest top": {"r²SCAN+rVV10": 1.45, "r²SCAN": 1.47, "rev-vdW-DF2": 1.45, "PBE0-D3(BJ)": 1.51}, "the lowest energy of reaction": {"r²SCAN+rVV10": -0.05, "r²SCAN": -0.06, "rev-vdW-DF2": -0.08, "PBE0-D3(BJ)": -0.07, "note": "This is an exchange, so its energy is only that of the film's ending in another form."}, "a typical top over the free gas": {"r²SCAN+rVV10": 0.88, "r²SCAN": 1.08, "rev-vdW-DF2": 0.91, "PBE0-D3(BJ)": 0.98, "note": "It's over 3 bonds."}, "a typical barrier": {"r²SCAN+rVV10": 1.32, "r²SCAN": 1.32, "rev-vdW-DF2": 1.31, "PBE0-D3(BJ)": 1.32, "note": "It's over 3 bonds."}, "a typical energy of reaction": {"r²SCAN+rVV10": 0.0, "r²SCAN": 0.0, "rev-vdW-DF2": 0.0, "PBE0-D3(BJ)": -0.01, "note": "It's over 3 bonds. This is an exchange, so its energy is only that of the film's ending in another form."}}, "methods_agree_on": {"the sign of the lowest energy of reaction": true, "the order of the bonds' tops": true, "the order of their energies of reaction": true}, "bonds": [{"cell": 3, "atoms_M_and_X": [1, 40], "chosen_for": "a low top", "outcome": "The path has 2 saddles. The barrier counts from another minimum of the molecule's, which lies 0.63 eV under the path's start.", "over_the_free_gas_and_the_bare_film_eV": {"before the top": {"r²SCAN+rVV10": -0.85, "r²SCAN": -0.66, "rev-vdW-DF2": -0.81, "PBE0-D3(BJ)": -0.76}, "top": {"r²SCAN+rVV10": 0.62, "r²SCAN": 0.82, "rev-vdW-DF2": 0.61, "PBE0-D3(BJ)": 0.72}, "products": {"r²SCAN+rVV10": -0.05, "r²SCAN": -0.06, "rev-vdW-DF2": -0.08, "PBE0-D3(BJ)": -0.07}}, "barrier_eV": {"r²SCAN+rVV10": 1.46, "r²SCAN": 1.48, "rev-vdW-DF2": 1.42, "PBE0-D3(BJ)": 1.49}, "r²SCAN+rVV10": {"zero-point_energies_to_add_eV": {"before the top": 0.11, "top": 0.02, "products": -0.01}, "top's_imaginary_wavenumber_with_the_rest_of_the_film_held_per_cm": 942, "each_step's_start,_saddle_and_end_over_the_path's_start,_at_the_search's_settings,_eV": [[0.0, 0.78, 0.42], [0.42, 0.66, -0.34]], "bare_film": {"M's_neighbours_Å": "O 1.62, O 1.62, O 1.63, O 1.64", "X's_neighbours_Å": "H 0.97, Si 1.62", "angles_at_X_from_M_degrees": [114], "distances_Å": {"M–X": 1.62}, "Bader_charges": {"M": 3.25, "X": -1.46}, "gap_at_Γ_eV": {"r²SCAN+rVV10": 6.12, "PBE0-D3(BJ)": 8.18}}, "before the top": {"distances_Å": {"M–X": 1.63, "M–Y": 3.67, "Y–H": 0.97, "X–H": 3.31}, "Bader_charges": {"M": 3.25, "X": -1.47, "Y": -1.27, "H": 0.63}, "Y's_neighbours_Å": "H 0.97, H 0.98", "gap_at_Γ_eV": {"r²SCAN+rVV10": 5.89, "PBE0-D3(BJ)": 7.97}}, "top": {"distances_Å": {"M–X": 1.76, "M–Y": 1.86, "Y–H": 1.27, "X–H": 1.15}, "Bader_charges": {"M": 3.25, "X": -1.42, "Y": -1.39, "H": 0.66}, "gap_at_Γ_eV": {"r²SCAN+rVV10": 5.65, "PBE0-D3(BJ)": 7.71}}, "products": {"distances_Å": {"M–Y": 1.64}, "Bader_charges": {"M": 3.25, "Y": -1.47}, "Y's_neighbours_Å": "H 0.97, Si 1.64", "gap_at_Γ_eV": {"r²SCAN+rVV10": 6.24, "PBE0-D3(BJ)": 8.28}}, "atoms_about_M_at_the_top_Å": "Si(M) 0.00 0.00 0.00; O 1.06 0.24 1.23; O -0.27 1.21 -1.10; O 1.05 -0.93 -0.98; O(X) -1.15 -1.34 0.06; O(Y) -1.43 0.56 1.05; H(H) -1.77 -0.61 0.70; H -0.79 -2.21 0.35; H -1.88 1.41 0.94; Si 0.82 0.34 2.83; Si 0.89 -1.26 -2.54; O -0.05 1.66 3.21; O 0.10 -3.59 0.52; H -0.17 -4.10 -0.27; O -2.54 3.34 0.82; O -2.45 -2.02 3.02; O -4.10 -1.41 1.07; Si -3.87 -1.29 2.67", "rates": {"25 °C": {"log10_prefactor_per_s": 13.7, "log10_rate_once_there_per_s": -11.1, "log10_rate_at_1_bar_per_s": -11.1, "its_range_over_the_methods": [-11.5, -10.3], "free_energy_of_reaction_eV": -0.07}, "400 °C": {"log10_prefactor_per_s": 12.7, "log10_rate_once_there_per_s": 1.7, "log10_rate_at_1_bar_per_s": -0.1, "its_range_over_the_methods": [-1.6, 0.0], "free_energy_of_reaction_eV": -0.09}, "900 °C": {"log10_prefactor_per_s": 12.4, "log10_rate_once_there_per_s": 6.1, "log10_rate_at_1_bar_per_s": 2.0, "its_range_over_the_methods": [1.1, 2.0], "free_energy_of_reaction_eV": -0.11}}}}, {"cell": 3, "atoms_M_and_X": [18, 37], "chosen_for": "being typical", "outcome": "The path has one saddle. The barrier counts from another minimum of the molecule's, which lies 0.07 eV under the path's start. The molecule rests on another atom than M, and the barrier includes its move from there, where it may split more easily.", "over_the_free_gas_and_the_bare_film_eV": {"before the top": {"r²SCAN+rVV10": -0.04, "r²SCAN": 0.19, "rev-vdW-DF2": -0.07, "PBE0-D3(BJ)": 0.11}, "top": {"r²SCAN+rVV10": 0.81, "r²SCAN": 1.02, "rev-vdW-DF2": 0.83, "PBE0-D3(BJ)": 0.94}, "products": {"r²SCAN+rVV10": 0.0, "r²SCAN": 0.0, "rev-vdW-DF2": 0.0, "PBE0-D3(BJ)": -0.01}}, "barrier_eV": {"r²SCAN+rVV10": 0.85, "r²SCAN": 0.83, "rev-vdW-DF2": 0.9, "PBE0-D3(BJ)": 0.84}, "r²SCAN+rVV10": {"zero-point_energies_to_add_eV": {"before the top": 0.15, "top": 0.03, "products": 0.0}, "top's_imaginary_wavenumber_with_the_rest_of_the_film_held_per_cm": 983, "bare_film": {"M's_neighbours_Å": "O 1.60, O 1.63, O 1.63, O 1.63", "X's_neighbours_Å": "H 0.97, Si 1.60", "angles_at_X_from_M_degrees": [126], "distances_Å": {"M–X": 1.6}, "Bader_charges": {"M": 3.26, "X": -1.46}, "gap_at_Γ_eV": {"r²SCAN+rVV10": 6.12, "PBE0-D3(BJ)": 8.18}}, "before the top": {"distances_Å": {"M–X": 1.63, "M–Y": 3.39, "Y–H": 0.97, "X–H": 2.95}, "Bader_charges": {"M": 3.26, "X": -1.45, "Y": -1.32, "H": 0.64}, "Y's_neighbours_Å": "H 0.97, H 0.99, Si 2.06", "other_bonds_changed": {"made": {"Si–O(Y)": 1}}, "gap_at_Γ_eV": {"r²SCAN+rVV10": 5.94, "PBE0-D3(BJ)": 7.99}}, "top": {"distances_Å": {"M–X": 1.78, "M–Y": 1.81, "Y–H": 1.29, "X–H": 1.14}, "Bader_charges": {"M": 3.27, "X": -1.4, "Y": -1.39, "H": 0.66}, "gap_at_Γ_eV": {"r²SCAN+rVV10": 5.91, "PBE0-D3(BJ)": 7.96}}, "products": {"distances_Å": {"M–Y": 1.6}, "Bader_charges": {"M": 3.26, "Y": -1.46}, "Y's_neighbours_Å": "H 0.97, Si 1.60", "gap_at_Γ_eV": {"r²SCAN+rVV10": 6.12, "PBE0-D3(BJ)": 8.18}}, "atoms_about_M_at_the_top_Å": "Si(M) 0.00 0.00 0.00; O 0.69 -1.09 -1.03; O 0.23 -0.31 1.61; O 1.17 1.20 -0.21; O(X) -1.22 1.14 -0.62; O(Y) -1.59 -0.87 0.00; H(H) -1.97 0.34 -0.28; H -1.82 -1.38 0.79; H -1.27 2.09 -0.45; O -0.44 -3.38 -0.28; O -2.20 -3.06 1.60; O -3.96 0.19 1.55; O -3.32 2.87 0.03; O -4.48 -1.51 -0.50; O -4.18 1.47 -1.88", "rates": {"25 °C": {"log10_prefactor_per_s": 14.9, "log10_rate_once_there_per_s": 0.6, "log10_rate_at_1_bar_per_s": -9.0, "its_range_over_the_methods": [-12.6, -9.0], "free_energy_of_reaction_eV": 0.0}, "400 °C": {"log10_prefactor_per_s": 14.0, "log10_rate_once_there_per_s": 7.6, "log10_rate_at_1_bar_per_s": -1.5, "its_range_over_the_methods": [-3.1, -1.5], "free_energy_of_reaction_eV": 0.0}, "900 °C": {"log10_prefactor_per_s": 13.7, "log10_rate_once_there_per_s": 10.0, "log10_rate_at_1_bar_per_s": 1.3, "its_range_over_the_methods": [0.4, 1.3], "free_energy_of_reaction_eV": 0.0}}}}, {"cell": 3, "atoms_M_and_X": [27, 41], "chosen_for": "low products", "outcome": "The path has one saddle. M and X are still bonded at the path's end, so any barrier to their parting isn't included.", "over_the_free_gas_and_the_bare_film_eV": {"before the top": {"r²SCAN+rVV10": -0.09, "r²SCAN": 0.12, "rev-vdW-DF2": -0.03, "PBE0-D3(BJ)": 0.03}, "top": {"r²SCAN+rVV10": 0.83, "r²SCAN": 1.04, "rev-vdW-DF2": 0.78, "PBE0-D3(BJ)": 0.97}, "products": {"r²SCAN+rVV10": -0.05, "r²SCAN": -0.06, "rev-vdW-DF2": -0.08, "PBE0-D3(BJ)": -0.06}}, "barrier_eV": {"r²SCAN+rVV10": 0.92, "r²SCAN": 0.92, "rev-vdW-DF2": 0.81, "PBE0-D3(BJ)": 0.94}, "r²SCAN+rVV10": {"zero-point_energies_to_add_eV": {"before the top": 0.16, "top": 0.03, "products": 0.01}, "top's_imaginary_wavenumber_with_the_rest_of_the_film_held_per_cm": 948, "bare_film": {"M's_neighbours_Å": "O 1.61, O 1.61, O 1.62, O 1.62", "X's_neighbours_Å": "H 0.97, Si 1.62", "angles_at_X_from_M_degrees": [116], "distances_Å": {"M–X": 1.62}, "Bader_charges": {"M": 3.26, "X": -1.44}, "gap_at_Γ_eV": {"r²SCAN+rVV10": 6.12, "PBE0-D3(BJ)": 8.18}}, "before the top": {"distances_Å": {"M–X": 1.67, "M–Y": 1.95, "Y–H": 0.98, "X–H": 2.6}, "Bader_charges": {"M": 3.27, "X": -1.42, "Y": -1.35, "H": 0.67}, "Y's_neighbours_Å": "H 0.98, H 0.98, Si 1.95", "gap_at_Γ_eV": {"r²SCAN+rVV10": 5.88, "PBE0-D3(BJ)": 7.92}}, "top": {"distances_Å": {"M–X": 1.84, "M–Y": 1.77, "Y–H": 1.2, "X–H": 1.22}, "Bader_charges": {"M": 3.27, "X": -1.38, "Y": -1.39, "H": 0.64}, "gap_at_Γ_eV": {"r²SCAN+rVV10": 5.79, "PBE0-D3(BJ)": 7.84}}, "products": {"distances_Å": {"M–Y": 1.59}, "Bader_charges": {"M": 3.26, "Y": -1.5}, "Y's_neighbours_Å": "H 0.97, Si 1.59", "gap_at_Γ_eV": {"r²SCAN+rVV10": 6.24, "PBE0-D3(BJ)": 8.28}}, "atoms_about_M_at_the_top_Å": "Si(M) 0.00 0.00 0.00; O 0.21 -1.60 -0.18; O 0.31 0.28 1.60; O 1.44 0.74 -0.51; O(Y) -0.75 0.41 -1.55; O(X) -1.81 0.19 0.32; H(H) -1.75 0.35 -0.89; H -0.48 1.28 -1.91; H -2.39 -0.46 0.74; Si 1.76 0.14 2.27; H -2.58 2.47 -0.19; O -0.22 2.87 -2.39; O -2.48 3.02 -0.99; O -3.90 -1.89 0.54; O -1.84 -0.75 -3.95", "rates": {"25 °C": {"log10_prefactor_per_s": 14.8, "log10_rate_once_there_per_s": -0.7, "log10_rate_at_1_bar_per_s": -9.6, "its_range_over_the_methods": [-13.1, -8.8], "free_energy_of_reaction_eV": -0.03}, "400 °C": {"log10_prefactor_per_s": 13.8, "log10_rate_once_there_per_s": 6.9, "log10_rate_at_1_bar_per_s": -1.9, "its_range_over_the_methods": [-3.5, -1.6], "free_energy_of_reaction_eV": -0.01}, "900 °C": {"log10_prefactor_per_s": 13.5, "log10_rate_once_there_per_s": 9.5, "log10_rate_at_1_bar_per_s": 0.8, "its_range_over_the_methods": [-0.1, 1.0], "free_energy_of_reaction_eV": 0.03}}}}, {"cell": 3, "atoms_M_and_X": [32, 39], "chosen_for": "a low top", "outcome": "The path has one saddle. The barrier counts from another minimum of the molecule's, which lies 0.63 eV under the path's start.", "over_the_free_gas_and_the_bare_film_eV": {"before the top": {"r²SCAN+rVV10": -0.84, "r²SCAN": -0.66, "rev-vdW-DF2": -0.83, "PBE0-D3(BJ)": -0.76}, "top": {"r²SCAN+rVV10": 0.61, "r²SCAN": 0.81, "rev-vdW-DF2": 0.62, "PBE0-D3(BJ)": 0.75}, "products": {"r²SCAN+rVV10": 0.0, "r²SCAN": 0.0, "rev-vdW-DF2": 0.0, "PBE0-D3(BJ)": -0.01}}, "barrier_eV": {"r²SCAN+rVV10": 1.45, "r²SCAN": 1.47, "rev-vdW-DF2": 1.45, "PBE0-D3(BJ)": 1.51}, "r²SCAN+rVV10": {"zero-point_energies_to_add_eV": {"before the top": 0.11, "top": 0.03, "products": 0.0}, "top's_imaginary_wavenumber_with_the_rest_of_the_film_held_per_cm": 981, "bare_film": {"M's_neighbours_Å": "O 1.61, O 1.62, O 1.63, O 1.64", "X's_neighbours_Å": "H 0.97, Si 1.61", "angles_at_X_from_M_degrees": [120], "distances_Å": {"M–X": 1.61}, "Bader_charges": {"M": 3.26, "X": -1.46}, "gap_at_Γ_eV": {"r²SCAN+rVV10": 6.12, "PBE0-D3(BJ)": 8.18}}, "before the top": {"distances_Å": {"M–X": 1.6, "M–Y": 3.55, "Y–H": 0.98, "X–H": 2.97}, "Bader_charges": {"M": 3.26, "X": -1.5, "Y": -1.26, "H": 0.66}, "Y's_neighbours_Å": "H 0.97, H 0.98", "gap_at_Γ_eV": {"r²SCAN+rVV10": 5.89, "PBE0-D3(BJ)": 7.98}}, "top": {"distances_Å": {"M–X": 1.91, "M–Y": 1.75, "Y–H": 1.14, "X–H": 1.31}, "Bader_charges": {"M": 3.27, "X": -1.37, "Y": -1.42, "H": 0.66}, "gap_at_Γ_eV": {"r²SCAN+rVV10": 5.91, "PBE0-D3(BJ)": 7.96}}, "products": {"distances_Å": {"M–Y": 1.61}, "Bader_charges": {"M": 3.26, "Y": -1.45}, "Y's_neighbours_Å": "H 0.97, Si 1.61", "gap_at_Γ_eV": {"r²SCAN+rVV10": 6.12, "PBE0-D3(BJ)": 8.19}}, "atoms_about_M_at_the_top_Å": "Si(M) 0.00 0.00 0.00; O -1.63 -0.03 0.30; O 0.82 -1.34 0.52; O 0.40 1.12 1.18; O(Y) 0.93 0.95 -1.14; O(X) -0.26 -0.77 -1.72; H(H) 0.68 0.12 -1.89; H 1.78 1.36 -0.86; H 0.06 -1.68 -1.79; O 3.41 1.70 0.14; O 2.10 -0.93 -3.55; O 0.51 0.72 -4.76; O -0.16 -1.82 -4.52", "rates": {"25 °C": {"log10_prefactor_per_s": 13.6, "log10_rate_once_there_per_s": -11.0, "log10_rate_at_1_bar_per_s": -11.0, "its_range_over_the_methods": [-12.0, -10.9], "free_energy_of_reaction_eV": 0.0}, "400 °C": {"log10_prefactor_per_s": 12.8, "log10_rate_once_there_per_s": 1.9, "log10_rate_at_1_bar_per_s": -0.1, "its_range_over_the_methods": [-1.6, -0.1], "free_energy_of_reaction_eV": 0.0}, "900 °C": {"log10_prefactor_per_s": 12.5, "log10_rate_once_there_per_s": 6.3, "log10_rate_at_1_bar_per_s": 2.0, "its_range_over_the_methods": [1.2, 2.0], "free_energy_of_reaction_eV": -0.01}}}}, {"cell": 5, "atoms_M_and_X": [1, 38], "chosen_for": "being typical", "outcome": "The path has one saddle.", "over_the_free_gas_and_the_bare_film_eV": {"before the top": {"r²SCAN+rVV10": -0.56, "r²SCAN": -0.38, "rev-vdW-DF2": -0.48, "PBE0-D3(BJ)": -0.48}, "top": {"r²SCAN+rVV10": 0.93, "r²SCAN": 1.13, "rev-vdW-DF2": 0.94, "PBE0-D3(BJ)": 1.01}, "products": {"r²SCAN+rVV10": 0.0, "r²SCAN": 0.0, "rev-vdW-DF2": 0.01, "PBE0-D3(BJ)": -0.01}}, "barrier_eV": {"r²SCAN+rVV10": 1.49, "r²SCAN": 1.5, "rev-vdW-DF2": 1.42, "PBE0-D3(BJ)": 1.49}, "r²SCAN+rVV10": {"zero-point_energies_to_add_eV": {"before the top": 0.07, "top": 0.03, "products": 0.0}, "top's_imaginary_wavenumber_with_the_rest_of_the_film_held_per_cm": 635, "bare_film": {"M's_neighbours_Å": "O 1.61, O 1.61, O 1.61, O 1.62", "X's_neighbours_Å": "H 0.97, Si 1.61", "angles_at_X_from_M_degrees": [127], "distances_Å": {"M–X": 1.61}, "Bader_charges": {"M": 3.26, "X": -1.48}, "gap_at_Γ_eV": {"r²SCAN+rVV10": 6.13, "PBE0-D3(BJ)": 8.2}}, "before the top": {"distances_Å": {"M–X": 1.62, "M–Y": 3.51, "Y–H": 0.97, "X–H": 2.19}, "Bader_charges": {"M": 3.26, "X": -1.48, "Y": -1.25, "H": 0.61}, "Y's_neighbours_Å": "H 0.97, H 0.97", "gap_at_Γ_eV": {"r²SCAN+rVV10": 5.46, "PBE0-D3(BJ)": 7.59}}, "top": {"distances_Å": {"M–X": 1.78, "M–Y": 1.86, "Y–H": 1.38, "X–H": 1.09}, "Bader_charges": {"M": 3.27, "X": -1.41, "Y": -1.38, "H": 0.66}, "gap_at_Γ_eV": {"r²SCAN+rVV10": 5.57, "PBE0-D3(BJ)": 7.62}}, "products": {"distances_Å": {"M–Y": 1.61}, "Bader_charges": {"M": 3.26, "Y": -1.48}, "Y's_neighbours_Å": "H 0.97, Si 1.61", "gap_at_Γ_eV": {"r²SCAN+rVV10": 6.14, "PBE0-D3(BJ)": 8.2}}, "atoms_about_M_at_the_top_Å": "Si(M) 0.00 0.00 0.00; O -0.77 -1.44 -0.03; O 0.97 0.45 1.25; O -1.34 0.81 0.59; O(X) 0.01 0.85 -1.56; O(Y) 1.43 -0.70 -0.97; H(H) 0.86 0.22 -1.82; H 2.31 -0.52 -0.62; H -0.67 1.08 -2.21; Si -0.14 -2.85 0.38; O 1.15 -2.57 1.31; O 3.40 0.92 0.43; O 1.53 3.21 -0.56; O -0.70 1.77 -3.99", "rates": {"25 °C": {"log10_prefactor_per_s": 12.4, "log10_rate_once_there_per_s": -12.8, "log10_rate_at_1_bar_per_s": -12.8, "its_range_over_the_methods": [-14.3, -11.8], "free_energy_of_reaction_eV": 0.0}, "400 °C": {"log10_prefactor_per_s": 11.7, "log10_rate_once_there_per_s": 0.5, "log10_rate_at_1_bar_per_s": -2.3, "its_range_over_the_methods": [-3.7, -2.3], "free_energy_of_reaction_eV": 0.0}, "900 °C": {"log10_prefactor_per_s": 11.4, "log10_rate_once_there_per_s": 5.0, "log10_rate_at_1_bar_per_s": 0.9, "its_range_over_the_methods": [0.1, 0.9], "free_energy_of_reaction_eV": 0.0}}}}, {"cell": 5, "atoms_M_and_X": [22, 39], "chosen_for": "being typical", "outcome": "The path has 2 saddles. The barrier counts from another minimum of the molecule's, which lies 0.16 eV under the path's start.", "over_the_free_gas_and_the_bare_film_eV": {"before the top": {"r²SCAN+rVV10": -0.73, "r²SCAN": -0.53, "rev-vdW-DF2": -0.65, "PBE0-D3(BJ)": -0.63}, "top": {"r²SCAN+rVV10": 0.9, "r²SCAN": 1.1, "rev-vdW-DF2": 0.96, "PBE0-D3(BJ)": 1.0}, "products": {"r²SCAN+rVV10": 0.0, "r²SCAN": 0.0, "rev-vdW-DF2": 0.01, "PBE0-D3(BJ)": -0.01}}, "barrier_eV": {"r²SCAN+rVV10": 1.63, "r²SCAN": 1.63, "rev-vdW-DF2": 1.6, "PBE0-D3(BJ)": 1.62}, "r²SCAN+rVV10": {"zero-point_energies_to_add_eV": {"before the top": 0.12, "top": 0.04, "products": 0.0}, "top's_imaginary_wavenumber_with_the_rest_of_the_film_held_per_cm": 598, "each_step's_start,_saddle_and_end_over_the_path's_start,_at_the_search's_settings,_eV": [[0.0, 1.43, 1.25], [1.25, 1.36, 0.16]], "bare_film": {"M's_neighbours_Å": "O 1.62, O 1.62, O 1.63, O 1.64", "X's_neighbours_Å": "H 0.97, Si 1.62", "angles_at_X_from_M_degrees": [118], "distances_Å": {"M–X": 1.62}, "Bader_charges": {"M": 3.26, "X": -1.46}, "gap_at_Γ_eV": {"r²SCAN+rVV10": 6.13, "PBE0-D3(BJ)": 8.2}}, "before the top": {"distances_Å": {"M–X": 1.6, "M–Y": 3.6, "Y–H": 0.98, "X–H": 2.84}, "Bader_charges": {"M": 3.25, "X": -1.51, "Y": -1.25, "H": 0.64}, "Y's_neighbours_Å": "H 0.97, H 0.98", "gap_at_Γ_eV": {"r²SCAN+rVV10": 5.78, "PBE0-D3(BJ)": 7.84}}, "top": {"distances_Å": {"M–X": 1.76, "M–Y": 1.96, "Y–H": 1.41, "X–H": 1.08}, "Bader_charges": {"M": 3.26, "X": -1.43, "Y": -1.36, "H": 0.67}, "gap_at_Γ_eV": {"r²SCAN+rVV10": 5.68, "PBE0-D3(BJ)": 7.75}}, "products": {"distances_Å": {"M–Y": 1.62}, "Bader_charges": {"M": 3.26, "Y": -1.46}, "Y's_neighbours_Å": "H 0.97, Si 1.62", "gap_at_Γ_eV": {"r²SCAN+rVV10": 6.13, "PBE0-D3(BJ)": 8.19}}, "atoms_about_M_at_the_top_Å": "Si(M) 0.00 0.00 0.00; O -0.44 1.56 -0.04; O -0.04 -0.84 1.42; O -1.36 -0.74 -0.69; O(X) 1.01 -0.64 -1.28; O(Y) 1.85 0.52 0.38; H(H) 1.89 -0.30 -0.76; H 0.89 -1.49 -1.77; H 2.23 0.05 1.14; Si 0.65 -2.23 1.87; H 2.00 2.22 0.69; O 2.19 -2.16 1.38; O 1.62 3.13 0.67; O 0.66 -2.41 -3.18; Si 0.38 -1.15 -4.17; O 1.71 -0.21 -4.16", "rates": {"25 °C": {"log10_prefactor_per_s": 13.4, "log10_rate_once_there_per_s": -14.1, "log10_rate_at_1_bar_per_s": -14.1, "its_range_over_the_methods": [-14.6, -13.7], "free_energy_of_reaction_eV": 0.0}, "400 °C": {"log10_prefactor_per_s": 12.6, "log10_rate_once_there_per_s": 0.4, "log10_rate_at_1_bar_per_s": -2.4, "its_range_over_the_methods": [-3.9, -2.4], "free_energy_of_reaction_eV": -0.01}, "900 °C": {"log10_prefactor_per_s": 12.3, "log10_rate_once_there_per_s": 5.3, "log10_rate_at_1_bar_per_s": 0.6, "its_range_over_the_methods": [-0.2, 0.6], "free_energy_of_reaction_eV": -0.01}}}}], "run_times": ["r²SCAN+rVV10 relaxation of the film alone, in VASP, 5 runs (117 atoms): 204 to 357 s each on 16 vCPUs (AMD EPYC, Intel Xeon).", "a search for the reaction's paths with the learned potential PET-MAD and D3(BJ), 5 runs (120 atoms): 1,261 to 2,167 s each on 8 vCPUs (AMD EPYC).", "r²SCAN+rVV10 search for the saddle and its two sides, in VASP, with the learned potential PET-MAD choosing the steps, 6 runs (120 atoms): 1,688 to 2,917 s each on 16 vCPUs (AMD EPYC, Intel Xeon).", "r²SCAN+rVV10 relaxation of the products, in VASP, with the learned potential PET-MAD choosing the steps, 12 runs (117 atoms): 196 to 1,369 s each on 16 vCPUs (AMD EPYC, Intel Xeon).", "r²SCAN+rVV10 relaxation of the film once the gas is taken out, in VASP, with the learned potential PET-MAD choosing the steps, 6 runs (117 atoms): 218 to 1,597 s each on 16 vCPUs (AMD EPYC, Intel Xeon).", "a search for the molecule's other poses with the learned potential PET-MAD and D3(BJ), 6 runs (120 atoms): 93 to 148 s each on 4 vCPUs (AMD EPYC).", "single points in r²SCAN+rVV10, then rev-vdW-DF2, then r²SCAN, then PBE0-D3(BJ), in VASP, 21 runs (3 to 120 atoms): 158 to 2,052 s each on 16 vCPUs (AMD EPYC, Intel Xeon).", "r²SCAN+rVV10 vibrations of the reacting atoms, by finite differences, in VASP, 24 runs (117 to 120 atoms): 845 to 3,020 s each on 16 vCPUs (AMD EPYC, Intel Xeon).", "r²SCAN+rVV10 single points with no spin, opposed spins and as a triplet, in VASP, 12 runs (117 to 120 atoms): 578 to 1,019 s each on 16 vCPUs (AMD EPYC, Intel Xeon).", "r²SCAN+rVV10 relaxation of the intact molecule, in VASP, with the learned potential PET-MAD choosing the steps (120 atoms): 526 s on 16 vCPUs (AMD EPYC).", "r²SCAN+rVV10 relaxation and vibrations of the free gas, in VASP (3 atoms): 507 s on 16 vCPUs (Intel Xeon)."]}